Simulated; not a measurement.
{"subject": "A step of wet etching: the B–N bond of B(OH)₂–NHBH₂, attacked in water by H₃O⁺ (hydrolysis), with 3 further water molecules", "context": "The cluster is a free molecule that stands for one site of boron nitride, with no lattice to hold it. The etchant is met in acid baths. Clusters and etchants are crossed systematically, so this needn't be a workable etch, and one step's rate isn't a film's etch rate.", "cluster_smiles": "B[NH:2][B:1](O)O", "etchant_smiles": "[OH3+:3]", "numbered_atoms": "1 is the centre, 2 leaves it, and 3 or an atom like it attacks. Protons on N, O, S and halogens are free to move, so the names are of the starting forms.", "total_charge": 1, "method": {"search": "A learned potential (OrbMol-v2), with a correction for the solvent that we fitted to DFT, searched at random for the complexes, intermediates and saddles, with protons passing directly or by way of the other molecules. It kept only paths on which the named etchant breaks the named bond, though a water may bind the centre too, and which leave the cluster's other bonds whole. So an attack by another of the molecules, on another bond or on a capping group may be faster. Most of that search ran on a quicker network that we taught to copy the potential, which then refined the lowest. All structures are closed shells, so no path by way of radicals, or of the solid's own electrons and holes, was searched.", "structures_and_vibrations": "B3LYP-D4 in PySCF, in a C-PCM continuum of water with SMD's radii (but at least 2 Å for metals), then converged the lowest candidates, followed each saddle downhill to both its ends by relaxations in short steps, and gave the vibrations, by differences of its forces. Its basis is def2-SVP on H to F, and def2-TZVP on heavier atoms without the main groups' f functions, with diffuse functions on N, chalcogens and halogens. Every structure, vibration and energy here is from DFT or beyond. ", "energies": "Final energies are single points by PySCF, in the def2-TZVPD basis with density fitting, in SMD's continuum of water at 25 °C, with SMD18's radii for Br and I and at least 2 Å for each metal. Elements past Kr have def2's scalar-relativistic core potentials, and there is no other relativity, no spin–orbit coupling and no counterpoise correction. The second continuum is C-PCM, with 1.2 times the van der Waals radii (1.32 Å for H, and at least 2.4 Å for metals) and no surface tensions. The values in a vacuum are on the same structures. There most ions with two or more negative charges don't bind their last electrons, which only the basis holds in. CCSD(T) is a composite estimate of its basis limit in a vacuum, with ωB97M-V's solvation energy added: Hartree–Fock in quadruple zeta, MP2's correlation extrapolated from triple and quadruple zeta (both by PySCF), and Psi4's DLPNO-CCSD(T) less its local MP2 in triple zeta, with its normal cut-offs, but for a tight one on pairs and looser ones on triples. The bases are jun-cc-pV(n+d)Z for H, B to F and Al to Cl, cc-pwCVnZ for the d block, and aug-cc-pwCVnZ less its highest diffuse shell for the heavier p block, with core potentials from Cu on. The d block's outer cores and the heavier p block's d shells are correlated, and other cores are frozen. On 14 small reactions of ours, the local approximation was 0.014 eV (0.6% of their mean size) from canonical CCSD(T) on average, and at most 0.04 eV (3%), and bound every complex a little too weakly.", "charges_and_bond_orders": "Charges, Wiberg's bond orders (both in intrinsic atomic orbitals) and frontier levels are ωB97M-V's in SMD. Atoms are numbered by their lines in that point's own structure, and angles are in degrees.", "free_energies": "A free energy adds to each method's energy the zero-point and thermal terms of a rigid rotor and harmonic oscillator, with Grimme's free-rotor entropy for soft modes, at 1 mol/L. Each state is the lowest arrangement that was found for it, with no symmetry number or entropy of conformers, so values are for one bond. Changes of conformer and of hydrogen bonds, the moves of protons away from an intermediate's centre or within the reactants' and products' complexes, and a metal's uptake of water are all taken to be fast.", "barriers_and_rates": "The barrier is the largest rise in free energy along the path, from the separate reactants, their complex, or any intermediate that is reached before that rise's top. B3LYP-D4, with estimated thermal terms, judges which minima off the path are so reached. But where such a minimum seemed deep enough to raise the barrier, and its way in lay within about 30 kJ/mol of that top, ωB97M-V at 25 °C settles it for all methods. Every method's barrier is along the path that is lowest by ωB97M-V, which needn't be its own lowest. Rates are Eyring's, with no tunnelling or recrossing. The continuum is that of pure water at 25 °C at every temperature, which is a rough stand-in for a hot or concentrated bath, and its own entropy is counted in the energy. Bringing molecules together costs a gas's entropy here, so a barrier from the separate reactants probably grows too fast with temperature, by roughly 15 kJ/mol in 100 K, and these rates give no reliable activation energy."}, "known_errors": "These calculations missed their check against measurements, in every method. On 31 measured rates of molecules in water, ωB97M-V's barriers are 13 kJ/mol (17%) off on average, which is over a hundredfold in rate. It orders 49 of 53 clearly different pairs of molecules' rates rightly, but its differences are about as far off as the measured ones are large. Against 19 etch rates of Si, Ge and their compounds, each taken as one site's barrier, it's 27 kJ/mol (30%) off, and orders only 16 of 21 clear pairs rightly, so it doesn't predict selectivities. Its 22 activation energies are 30 kJ/mol (51%) too low on average. No molecule tested an oxidation, fluoride's attack on Si, or any bond of Si or Ge but Si–O, and nothing tested HfO₂, ZrO₂, a low-k film or any III–V compound but AlN. H₃O⁺ has to stay beside the bond, and one of its own few waters attacks, so its barrier is probably higher than in a bath. Water's own path also runs in such a bath, so a barrier above water's doesn't mean that this etchant slows the step. In our own tests, three new searches in place of the one, with an earlier and less thorough way of following them up, moved 102 barriers by 4 kJ/mol (6%) on average, 13 of them by over 10, and by at most 26. Converging and vibrating the structures again in a triple-zeta basis on every atom moved 21 smaller cases' barriers by 1.2 kJ/mol (1.4%) on average, and by at most 4. The forces leave out the grid's response. Adding it, on a finer grid, moved 34 structures' free energies by 0.3 kJ/mol on average (0.4% of a typical barrier), and by at most 3.", "separate_reactants": {"about": "The zero of every level is the cluster alone at 1 mol/L, and the etchant together with its waters at 1 mol/L, each in the continuum.", "cluster": {"centre": "B3", "centre's_charge": 0.95, "centre's_neighbours": [{"atoms": "B3–N2", "group": "NH(B), which leaves", "length_ang": 1.45, "bond_order": 0.92, "charge": -0.84, "hydrogen_bonds_accepted": 0}, {"atoms": "B3–O4", "group": "OH", "length_ang": 1.37, "bond_order": 1.01, "charge": -0.74, "hydrogen_bonds_accepted": 0, "angle_from_the_leaving_atom": 123}, {"atoms": "B3–O5", "group": "OH", "length_ang": 1.371, "bond_order": 1.02, "charge": -0.73, "hydrogen_bonds_accepted": 0, "angle_from_the_leaving_atom": 118}], "highest_filled_eV": -11.04, "lowest_empty_eV": 0.712}, "etchant_with_its_waters": {"molecules": "H₃O⁺ + 3 H₂O", "highest_filled_eV": -12.24, "imaginary_modes_counted_as_real_per_cm": ["30i"]}}, "mechanism": "associative: the centre takes a new group, and the bond breaks afterwards", "lowest_path_found": [{"point": "the reactants' complex", "molecules": "B₂H₅NO₂ + H₃O⁺ + 3 H₂O", "energy_without_thermal_terms_by_ωB97M-V_kJ_per_mol": -30.2, "centre": "B3", "centre's_charge": 0.95, "centre's_neighbours": [{"atoms": "B3–N2", "group": "NH(B), which leaves", "length_ang": 1.445, "bond_order": 0.93, "charge": -0.83, "hydrogen_bonds_accepted": 0}, {"atoms": "B3–O4", "group": "OH", "length_ang": 1.381, "bond_order": 0.97, "charge": -0.69, "hydrogen_bonds_accepted": 1, "angle_from_the_leaving_atom": 118}, {"atoms": "B3–O5", "group": "OH", "length_ang": 1.364, "bond_order": 1.04, "charge": -0.72, "hydrogen_bonds_accepted": 0, "angle_from_the_leaving_atom": 124}]}, {"point": "saddle 1", "what": "Between the two ends of its descents, B3–O7 forms.", "unstable_mode_per_cm": "211i", "that_mode_mostly_changes": ["B3–O7"], "free_energy_at_25_C_kJ_per_mol": {"ωB97M-V": 67.9, "PBE0-D3(BJ)": 67.5, "r²SCAN-D4": 63.9, "LC-ωPBE-D3(BJ)": 72.2, "CCSD(T)": 72.2, "ωB97M-V in C-PCM": 69.7}, "energy_without_thermal_terms_by_ωB97M-V_kJ_per_mol": 0.4, "centre": "B3", "centre's_charge": 0.89, "centre's_neighbours": [{"atoms": "B3–N2", "group": "NH(B), which leaves", "length_ang": 1.477, "bond_order": 0.88, "charge": -0.81, "hydrogen_bonds_accepted": 0}, {"atoms": "B3–O4", "group": "OH", "length_ang": 1.417, "bond_order": 0.89, "charge": -0.7, "hydrogen_bonds_accepted": 1, "angle_from_the_leaving_atom": 119}, {"atoms": "B3–O5", "group": "OH", "length_ang": 1.4, "bond_order": 0.93, "charge": -0.71, "hydrogen_bonds_accepted": 1, "angle_from_the_leaving_atom": 119}, {"atoms": "B3–O7", "group": "OH₂", "length_ang": 1.939, "bond_order": 0.31, "charge": -0.67, "hydrogen_bonds_accepted": 0, "angle_from_the_leaving_atom": 99}]}, {"point": "intermediate 1", "what": "an adduct", "molecules": "B₂H₇NO₃ + H₃O⁺ + 2 H₂O", "free_energy_at_25_C_kJ_per_mol": {"ωB97M-V": 67.7, "PBE0-D3(BJ)": 65.2, "r²SCAN-D4": 62.3, "LC-ωPBE-D3(BJ)": 68.7, "CCSD(T)": 71.4, "ωB97M-V in C-PCM": 72.9}, "energy_without_thermal_terms_by_ωB97M-V_kJ_per_mol": -3.0, "centre": "B3", "centre's_charge": 0.88, "centre's_neighbours": [{"atoms": "B3–N2", "group": "NH(B), which leaves", "length_ang": 1.5, "bond_order": 0.83, "charge": -0.81, "hydrogen_bonds_accepted": 0}, {"atoms": "B3–O4", "group": "OH", "length_ang": 1.45, "bond_order": 0.82, "charge": -0.71, "hydrogen_bonds_accepted": 1, "angle_from_the_leaving_atom": 116}, {"atoms": "B3–O5", "group": "OH", "length_ang": 1.426, "bond_order": 0.88, "charge": -0.73, "hydrogen_bonds_accepted": 1, "angle_from_the_leaving_atom": 116}, {"atoms": "B3–O7", "group": "OH₂", "length_ang": 1.67, "bond_order": 0.49, "charge": -0.61, "hydrogen_bonds_accepted": 0, "angle_from_the_leaving_atom": 104}]}, {"point": "saddle 2", "what": "Between the two ends of its descents, H22 moves from O9 to N2.", "unstable_mode_per_cm": "1006i", "that_mode_mostly_changes": ["O9–H22", "N2–H22"], "free_energy_at_25_C_kJ_per_mol": {"ωB97M-V": 103.4, "PBE0-D3(BJ)": 98.8, "r²SCAN-D4": 94.5, "LC-ωPBE-D3(BJ)": 99.8, "CCSD(T)": 106.5, "ωB97M-V in C-PCM": 110.8}, "energy_without_thermal_terms_by_ωB97M-V_kJ_per_mol": 42.0, "centre": "B3", "centre's_charge": 0.89, "centre's_neighbours": [{"atoms": "B3–N2", "group": "NH₂(B), which leaves", "length_ang": 1.564, "bond_order": 0.69, "charge": -0.81, "hydrogen_bonds_accepted": 0}, {"atoms": "B3–O4", "group": "OH", "length_ang": 1.421, "bond_order": 0.91, "charge": -0.78, "hydrogen_bonds_accepted": 0, "angle_from_the_leaving_atom": 116}, {"atoms": "B3–O5", "group": "OH", "length_ang": 1.426, "bond_order": 0.87, "charge": -0.74, "hydrogen_bonds_accepted": 1, "angle_from_the_leaving_atom": 110}, {"atoms": "B3–O7", "group": "OH₂", "length_ang": 1.621, "bond_order": 0.54, "charge": -0.6, "hydrogen_bonds_accepted": 0, "angle_from_the_leaving_atom": 102}], "other_changing_bonds": [{"atoms": "N2–H22", "length_ang": 1.266, "bond_order": 0.42}, {"atoms": "O9–H22", "length_ang": 1.269, "bond_order": 0.38}]}, {"point": "intermediate 2", "what": "an adduct", "molecules": "B₂H₈NO₃⁺ + 3 H₂O", "free_energy_at_25_C_kJ_per_mol": {"ωB97M-V": 71.1, "PBE0-D3(BJ)": 70.2, "r²SCAN-D4": 67.3, "LC-ωPBE-D3(BJ)": 68.1, "CCSD(T)": 72.8, "ωB97M-V in C-PCM": 79.4}, "energy_without_thermal_terms_by_ωB97M-V_kJ_per_mol": 11.6, "centre": "B3", "centre's_charge": 0.93, "centre's_neighbours": [{"atoms": "B3–N2", "group": "NH₂(B), which leaves", "length_ang": 1.771, "bond_order": 0.45, "charge": -0.76, "hydrogen_bonds_accepted": 0}, {"atoms": "B3–O4", "group": "OH", "length_ang": 1.407, "bond_order": 0.93, "charge": -0.77, "hydrogen_bonds_accepted": 0, "angle_from_the_leaving_atom": 105}, {"atoms": "B3–O5", "group": "OH₂", "length_ang": 1.486, "bond_order": 0.7, "charge": -0.61, "hydrogen_bonds_accepted": 0, "angle_from_the_leaving_atom": 105}, {"atoms": "B3–O9", "group": "OH", "length_ang": 1.415, "bond_order": 0.89, "charge": -0.73, "hydrogen_bonds_accepted": 1, "angle_from_the_leaving_atom": 108}]}, {"point": "saddle 3", "what": "Between the two ends of its descents, B3–N2 breaks and H14 moves from O5 to O7.", "unstable_mode_per_cm": "207i", "that_mode_mostly_changes": ["N2–B3"], "free_energy_at_25_C_kJ_per_mol": {"ωB97M-V": 70.2, "PBE0-D3(BJ)": 68.9, "r²SCAN-D4": 64.8, "LC-ωPBE-D3(BJ)": 68.6, "CCSD(T)": 73.7, "ωB97M-V in C-PCM": 77.0}, "energy_without_thermal_terms_by_ωB97M-V_kJ_per_mol": 11.7, "note": "By ωB97M-V, with the thermal terms, it lies under a neighbouring minimum, and so is no barrier from that side.", "centre": "B3", "centre's_charge": 0.94, "centre's_neighbours": [{"atoms": "B3–N2", "group": "NH₂(B), which leaves", "length_ang": 1.883, "bond_order": 0.36, "charge": -0.77, "hydrogen_bonds_accepted": 0}, {"atoms": "B3–O4", "group": "OH", "length_ang": 1.396, "bond_order": 0.96, "charge": -0.76, "hydrogen_bonds_accepted": 0, "angle_from_the_leaving_atom": 103}, {"atoms": "B3–O5", "group": "OH₂", "length_ang": 1.468, "bond_order": 0.73, "charge": -0.61, "hydrogen_bonds_accepted": 0, "angle_from_the_leaving_atom": 103}, {"atoms": "B3–O9", "group": "OH", "length_ang": 1.403, "bond_order": 0.92, "charge": -0.73, "hydrogen_bonds_accepted": 1, "angle_from_the_leaving_atom": 106}], "other_changing_bonds": [{"atoms": "O5–H14", "length_ang": 1.055, "bond_order": 0.58}, {"atoms": "O7–H14", "length_ang": 1.447, "bond_order": 0.23}], "other_imaginary_modes_counted_as_real_per_cm": ["33i"]}, {"point": "the products' complex", "molecules": "BH₃O₃ + BH₄N + H₃O⁺ + 2 H₂O", "free_energy_at_25_C_kJ_per_mol": {"r²SCAN-D4": 0.7}, "energy_without_thermal_terms_by_ωB97M-V_kJ_per_mol": -54.7, "centre": "B3", "centre's_charge": 0.98, "centre's_neighbours": [{"atoms": "B3–N2", "group": "NH₂(B), which leaves", "length_ang": 3.249, "bond_order": 0, "charge": -0.76, "hydrogen_bonds_accepted": 0}, {"atoms": "B3–O4", "group": "OH", "length_ang": 1.387, "bond_order": 0.92, "charge": -0.71, "hydrogen_bonds_accepted": 1}, {"atoms": "B3–O5", "group": "OH", "length_ang": 1.359, "bond_order": 1.03, "charge": -0.75, "hydrogen_bonds_accepted": 0}, {"atoms": "B3–O6", "group": "OH", "length_ang": 1.369, "bond_order": 1.01, "charge": -0.74, "hydrogen_bonds_accepted": 0}]}], "barrier": {"range_over_the_methods_kJ_per_mol": 16.3, "that_range_as_percent_of_ωB97M-V's_barrier": 16, "by_ωB97M-V_it_runs": "from the separate reactants to saddle 2", "its_parts_by_ωB97M-V_kJ_per_mol": {"energy_in_a_vacuum": 42.2, "the_continuum": -0.2, "zero_point_energy": 3.9, "thermal_enthalpy": -5.1, "minus_T_times_entropy": 62.7}, "the_same_rise_by_the_structures'_B3LYP-D4_kJ_per_mol": 102.0}, "rates": [{"celsius": 25, "barrier_by_ωB97M-V_kJ_per_mol": 103.4, "log10_of_the_rate_per_second_with_1_mol_per_L_of_etchant": {"ωB97M-V": -5.3, "PBE0-D3(BJ)": -4.5, "r²SCAN-D4": -3.8, "LC-ωPBE-D3(BJ)": -4.7, "CCSD(T)": -5.9, "ωB97M-V in C-PCM": -6.6}, "log10_of_the_dilute_rate_constant_from_the_separate_reactants_by_ωB97M-V_L_per_mol_s": -5.3}, {"celsius": 80, "barrier_by_ωB97M-V_kJ_per_mol": 114.4, "log10_of_the_rate_per_second_with_1_mol_per_L_of_etchant": {"ωB97M-V": -4.0, "PBE0-D3(BJ)": -3.4, "r²SCAN-D4": -2.7, "CCSD(T)": -4.5, "ωB97M-V in C-PCM": -5.1}}, {"celsius": 160, "barrier_by_ωB97M-V_kJ_per_mol": 130.0, "log10_of_the_rate_per_second_with_1_mol_per_L_of_etchant": {"ωB97M-V": -2.7, "PBE0-D3(BJ)": -2.2, "r²SCAN-D4": -1.6, "LC-ωPBE-D3(BJ)": -2.3, "CCSD(T)": -3.1, "ωB97M-V in C-PCM": -3.6}}], "another_path": {"mechanism": "associative: the centre takes a new group, and the bond breaks afterwards", "points": ["the reactants' complex", {"point": "saddle 4", "what": "Between the two ends of its descents, B3–O7 forms, H15 moves from O6 to O9, H16 moves from O8 to O6 and H22 moves from O9 to N2.", "unstable_mode_per_cm": "1040i", "that_mode_mostly_changes": ["N2–H22", "O9–H22"], "free_energy_at_25_C_kJ_per_mol": {"ωB97M-V": 109.0, "PBE0-D3(BJ)": 102.9, "r²SCAN-D4": 98.5, "LC-ωPBE-D3(BJ)": 105.1, "CCSD(T)": 113.6, "ωB97M-V in C-PCM": 119.2}, "energy_without_thermal_terms_by_ωB97M-V_kJ_per_mol": 47.8, "centre": "B3", "centre's_charge": 0.89, "centre's_neighbours": [{"atoms": "B3–N2", "group": "NH(B), which leaves", "length_ang": 1.564, "bond_order": 0.7, "charge": -0.82, "hydrogen_bonds_accepted": 1}, {"atoms": "B3–O4", "group": "OH", "length_ang": 1.424, "bond_order": 0.91, "charge": -0.78, "hydrogen_bonds_accepted": 0, "angle_from_the_leaving_atom": 116}, {"atoms": "B3–O5", "group": "OH", "length_ang": 1.436, "bond_order": 0.86, "charge": -0.75, "hydrogen_bonds_accepted": 1, "angle_from_the_leaving_atom": 109}, {"atoms": "B3–O7", "group": "OH₂", "length_ang": 1.606, "bond_order": 0.54, "charge": -0.6, "hydrogen_bonds_accepted": 0, "angle_from_the_leaving_atom": 103}], "other_changing_bonds": [{"atoms": "N2–H22", "length_ang": 1.318, "bond_order": 0.37}, {"atoms": "O9–H22", "length_ang": 1.216, "bond_order": 0.42}]}, "intermediate 2", "saddle 3", "the products' complex"], "barrier_at_25_C_kJ_per_mol": {"ωB97M-V": 109.0, "PBE0-D3(BJ)": 102.9, "r²SCAN-D4": 98.5, "LC-ωPBE-D3(BJ)": 105.1, "CCSD(T)": 113.6, "ωB97M-V in C-PCM": 119.2}}, "net_reaction": {"about": "That bond's reaction with the neutral reagent, between separate molecules in the continuum with no explicit water, each at 1 mol/L but for water, which is pure. Against eight measured equilibria, ωB97M-V's net reactions are 28 kJ/mol (109%) too favourable for the four in which HF replaces a borate's OH, and 6 (47%) off on average for the rest.", "smiles": "BNB(O)O + O >> BN + OB(O)O", "free_energy_at_25_C_kJ_per_mol": {"ωB97M-V": -46.1, "r²SCAN-D4": -48.3, "LC-ωPBE-D3(BJ)": -45.9, "CCSD(T)": -44.0, "ωB97M-V in C-PCM": -50.4}, "energy_without_thermal_terms_by_ωB97M-V_kJ_per_mol": -34.2}, "other_saddles_or_held_points": {"about": "These are the structures' own B3LYP-D4 energies, with no thermal terms, above the reactants' complex. None is on the paths above.", "list": [{"between": ["the products' complex", "a side reaction's product"], "is_a_saddle": true, "changing_bonds_ang": ["B–O 2.59", "N–B 1.90", "O–H 1.05", "O–H 1.47"]}, {"between": ["the reactants' complex", "an adduct"], "is_a_saddle": true, "energy_kJ_per_mol": 45.0, "changing_bonds_ang": ["B–O 2.08", "O–H 1.06", "O–H 1.42"]}, {"between": ["an adduct", "a side reaction's product"], "is_a_saddle": true, "energy_kJ_per_mol": 76.6, "changing_bonds_ang": ["N–H 1.31", "B–O 1.59", "O–H 1.22"]}, {"between": ["intermediate 2", "an adduct"], "is_a_saddle": true, "energy_kJ_per_mol": 79.9, "changing_bonds_ang": ["N–H 1.34", "O–H 1.54", "O–H 1.20", "O–H 1.03"]}]}, "starts_in_the_search": 8298, "series": ["B(OH)₂ bound to a bridge, in which what changes is the group that leaves", "B(OH)₂–NHBH₂ with each etchant"], "structures_ang": {"the separate cluster": ["B -0.604 -0.347 1.533", "N -0.762 0.022 0.189", "B 0.269 0.190 -0.817", "O 1.601 -0.003 -0.561", "O -0.127 0.558 -2.077", "H 0.505 -0.570 1.964", "H -1.569 -0.442 2.252", "H -1.710 0.199 -0.141", "H 1.787 -0.260 0.355", "H 0.612 0.653 -2.698"], "the reactants' complex": ["B -0.209 2.081 1.435", "N 0.306 0.809 1.138", "B 1.341 0.086 1.842", "O 1.685 -1.163 1.363", "O 1.991 0.561 2.943", "O -1.914 -1.644 -0.479", "O -1.707 0.808 -1.732", "O 0.815 -0.093 -2.424", "O 0.569 -2.073 -0.841", "H -1.083 2.553 0.748", "H 0.227 2.700 2.378", "H -0.091 0.321 0.336", "H 2.385 -1.613 1.862", "H 1.697 1.443 3.220", "H -2.161 -1.544 0.454", "H -0.442 -1.979 -0.637", "H -1.967 -0.737 -0.868", "H -1.680 1.576 -1.137", "H -2.360 1.036 -2.413", "H -0.076 0.314 -2.296", "H 0.873 -0.313 -3.367", "H 1.051 -1.812 0.001", "H 0.750 -1.317 -1.526"], "saddle 1": ["B -2.948 1.297 1.455", "N -1.813 1.600 0.704", "B -0.612 0.769 0.490", "O 0.631 1.408 0.260", "O -0.470 -0.431 1.197", "O 1.150 -1.255 -2.456", "O -0.963 0.182 -1.324", "O 2.493 -0.195 -0.481", "O 1.891 -1.785 1.404", "H -3.857 2.091 1.534", "H -3.024 0.234 2.033", "H -1.801 2.502 0.228", "H 0.563 2.277 -0.164", "H -1.309 -0.768 1.545", "H 1.099 -2.226 -2.455", "H 1.373 -1.006 -3.368", "H 2.090 -0.635 -1.298", "H -0.254 -0.380 -1.718", "H -1.778 -0.344 -1.376", "H 1.818 0.532 -0.226", "H 2.390 -0.884 0.286", "H 2.335 -1.616 2.250", "H 0.995 -1.371 1.481"], "intermediate 1": ["B -2.894 1.297 1.484", "N -1.835 1.543 0.617", "B -0.642 0.684 0.319", "O 0.625 1.380 0.205", "O -0.479 -0.472 1.137", "O 1.112 -1.174 -2.418", "O -0.912 0.169 -1.247", "O 2.522 -0.175 -0.422", "O 1.854 -1.801 1.413", "H -3.790 2.102 1.604", "H -2.926 0.268 2.126", "H -1.866 2.418 0.092", "H 0.568 2.205 -0.300", "H -1.305 -0.744 1.563", "H 1.032 -2.142 -2.455", "H 1.291 -0.891 -3.330", "H 2.147 -0.605 -1.248", "H -0.183 -0.370 -1.668", "H -1.737 -0.336 -1.345", "H 1.810 0.544 -0.183", "H 2.400 -0.875 0.330", "H 2.255 -1.640 2.281", "H 0.953 -1.386 1.447"], "saddle 2": ["B -0.842 1.864 1.472", "N 0.108 0.830 1.122", "B -0.351 -0.666 1.120", "O -0.748 -1.195 2.378", "O -1.322 -0.879 0.098", "O 2.020 -1.066 -1.659", "O 1.026 -1.436 0.744", "O -1.697 0.651 -2.122", "O 0.730 1.315 -1.285", "H -0.451 2.870 2.004", "H -1.999 1.716 1.179", "H 1.007 0.953 1.598", "H -0.119 -1.008 3.089", "H -1.850 -1.676 0.253", "H -0.151 1.184 -1.745", "H 1.674 -1.639 -2.364", "H 2.987 -1.136 -1.713", "H 0.976 -2.387 0.942", "H 1.392 -1.336 -0.192", "H -1.711 0.078 -1.316", "H -2.379 1.325 -1.974", "H 0.420 1.097 -0.075", "H 1.280 0.539 -1.556"], "intermediate 2": ["B 0.674 1.636 -1.003", "N 1.209 0.287 -1.192", "B 0.118 -1.024 -0.713", "O 0.776 -2.211 -1.082", "O -0.035 -0.869 0.758", "O -2.784 1.289 -0.645", "O -1.447 1.009 1.667", "O 2.112 -1.278 2.107", "O -1.131 -0.802 -1.339", "H 0.028 2.125 -1.888", "H 0.876 2.189 0.041", "H 2.065 0.109 -0.655", "H 1.582 -2.394 -0.576", "H -0.597 -0.076 1.143", "H -2.269 0.523 -0.994", "H -3.706 0.992 -0.620", "H -2.020 1.235 0.884", "H -0.918 1.803 1.843", "H 0.802 -1.022 1.323", "H 2.016 -1.987 2.764", "H 2.400 -0.502 2.615", "H 1.389 0.059 -2.175", "H -1.143 -1.090 -2.263"], "saddle 3": ["B 0.712 1.658 -0.977", "N 1.244 0.331 -1.209", "B 0.084 -1.060 -0.693", "O 0.781 -2.208 -1.077", "O -0.044 -0.869 0.757", "O -2.802 1.276 -0.646", "O -1.443 1.004 1.647", "O 2.097 -1.288 2.094", "O -1.135 -0.811 -1.342", "H 0.031 2.164 -1.826", "H 0.936 2.192 0.075", "H 2.095 0.107 -0.685", "H 1.556 -2.409 -0.532", "H -0.611 -0.065 1.138", "H -2.288 0.514 -1.001", "H -3.722 0.972 -0.610", "H -2.025 1.226 0.868", "H -0.907 1.797 1.809", "H 0.796 -1.025 1.322", "H 1.989 -1.963 2.784", "H 2.424 -0.500 2.558", "H 1.377 0.087 -2.194", "H -1.147 -1.130 -2.256"], "the products' complex": ["B 0.226 -1.058 -1.859", "N -0.226 0.216 -2.174", "B 1.734 1.389 0.137", "O 0.552 1.885 0.667", "O 2.178 0.147 0.466", "O 2.451 2.199 -0.701", "O -1.255 0.277 1.613", "O -2.945 -0.372 -0.193", "O 0.532 -1.561 1.962", "H -0.376 -1.719 -1.043", "H 1.210 -1.495 -2.409", "H 0.236 0.822 -2.847", "H 0.319 2.774 0.357", "H 1.590 -0.393 1.037", "H -0.630 0.971 1.224", "H 3.264 1.788 -1.030", "H -1.043 0.641 -1.745", "H -0.655 -0.520 1.800", "H -1.938 0.006 0.890", "H -3.791 -0.677 0.174", "H -2.605 -1.123 -0.708", "H 0.777 -1.786 2.875", "H 0.395 -2.409 1.508"], "saddle 4": ["B -1.977 -1.785 0.722", "N -1.529 -0.558 0.115", "B -0.827 0.590 0.912", "O -1.499 1.046 2.081", "O -0.533 1.675 0.018", "O 2.260 -0.430 -0.500", "O 0.537 -0.092 1.419", "O 1.808 2.013 -1.395", "O 0.104 -1.390 -1.635", "H -1.380 -2.221 1.672", "H -2.907 -2.379 0.240", "H -2.227 -0.157 -0.520", "H -1.759 0.336 2.685", "H -0.571 2.522 0.485", "H 1.019 -1.121 -1.318", "H 2.316 0.482 -0.904", "H 3.158 -0.780 -0.396", "H 0.928 0.403 2.160", "H 1.265 -0.236 0.727", "H 1.626 2.070 -2.346", "H 0.922 1.923 -0.964", "H -0.676 -0.996 -0.790", "H -0.058 -0.913 -2.468"]}, "run_times": ["search by a learned potential (OrbMol-v2) plus a model of solvation, 2 runs (13 to 23 atoms): 310 to 1,100 s each on 16 vCPUs (AMD EPYC).", "convergence of saddles, with the descents to their ends, by B3LYP-D4 in C-PCM water, in PySCF, 6 runs (23 atoms): 316 to 669 s each on 8 vCPUs (AMD EPYC).", "relaxation of the lowest candidates by B3LYP-D4 in C-PCM water, in PySCF, 4 runs (23 atoms): 288 to 482 s each on 8 vCPUs (AMD EPYC, Intel Xeon).", "vibrations by B3LYP-D4 in C-PCM water, in PySCF, 8 runs (23 atoms): 301 to 479 s each on 16 vCPUs (AMD EPYC, Intel Xeon).", "def2-TZVPD single points in PySCF, in four functionals in SMD water, and in ωB97M-V also in C-PCM and a vacuum, 14 runs (3 to 23 atoms): 18 to 529 s each on 4 vCPUs (AMD EPYC, Intel Xeon).", "search by a learned potential (OrbMol-v2) plus a model of solvation, 4 runs (3 to 10 atoms): 10 to 325 s each on 4 vCPUs (AMD EPYC, Intel Xeon).", "relaxation of the lowest candidates by B3LYP-D4 in C-PCM water, in PySCF, 5 runs (3 to 13 atoms): 17 to 107 s each on 4 vCPUs (AMD EPYC).", "vibrations by B3LYP-D4 in C-PCM water, in PySCF, 5 runs (3 to 13 atoms): 7 to 149 s each on 4 vCPUs (AMD EPYC, Intel Xeon)."]}